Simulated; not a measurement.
{"formula": "Ag3SI", "space_group": "R3", "property": "refractive index and optical absorption", "method": {"name": "r²SCAN by independent particles, moved to HSE06's gap, without excitons, local fields, phonons or spin–orbit coupling", "program": "dft", "known_error": "In our tests on 54 crystals with direct gaps over 1.2 eV, it missed the refractive index measured below the gap by 3% on average, while Abbe numbers were about a quarter too high, and absorption near the edge was often only half the measured."}, "notes": ["If p, d or f levels of I form a band edge, spin–orbit coupling mixes them, which can shrink the spread between polarisations.", "The onsets share the error of HSE06's gap. In our tests on 80 compounds of Cu or Ag, HSE06 missed the measured gap by 0.35 eV on average, and was usually too narrow.", "Coordinates of k are in the reciprocal axes of the conventional cell.", "The remaining notes are on the crystal's structure and ground state.", "A real form can lie above another if it is made at high pressure or temperature. DFT can also misrank two forms, as r²SCAN puts rutile above anatase, and hcp Co above bcc.", "r²SCAN puts Cu's and Ag's filled d levels too high, so such a compound's gap is typically 0.6 to 1.1 eV too narrow, and can close.", "With spin–orbit coupling a gap in r²SCAN is usually too narrow, so it needn't be nearer the real one than the gap without."], "caution": "Some of these results are doubtful; see the notes after them.", "structure": {"cell": {"a": 6.919, "c": 8.551}, "sites": [["Ag", "9b", 0.0536, 0.4614, 0], ["S", "3a", 0, 0, 0.5562], ["I", "3a", 0, 0, 0.0146]], "relaxed_in": "r²SCAN", "starting_structure": "a measured one from the Crystallography Open Database"}, "values": {"refractive_index_at_long_wavelengths": 2.63, "electronic_permittivity": 6.91, "refractive_index_at_589_nm": 2.99, "refractive_index_at_589_nm_by_polarisation": {"across c": 2.98, "along c": 3.03}, "birefringence_at_long_wavelengths": 0.024, "birefringence_at_589_nm": 0.051, "abbe_number": null, "onset_of_direct_absorption_at_1_per_μm_eV": 2.0, "onset_above_band_gap_eV": 0.48, "onset_of_direct_absorption_at_10_per_μm_eV": 2.94, "direct_absorption_at_589_nm_per_μm": 2.5, "efficiency_of_an_ideal_solar_cell_0.5_μm_thick_by_direct_absorption_percent": 16.0}, "ground_state": {"method": "r²SCAN", "program": "dft", "energy_above_hull_meV_per_atom": 31, "magnetic_order": "none"}, "notes_on_the_results": {"notes": ["Every transition is moved up by 0.57 eV, which makes the least direct gap 1.97 eV, as in HSE06. The band gap in HSE06 is 1.52 eV, and without phonons nothing is absorbed between the two.", "The transition across r²SCAN's least direct gap, at a point near k = (0, 0, 0.05), is allowed: its Kane energy 2|p|²/m is 1.95 eV, as a mean over polarisations (2.9 across c and 0.00 along c). Another strong transition lies only 0.09 eV higher, and isn't counted.", "Some polarisation reaches 1 per μm at 1.98 eV, and at 2.13 eV all of them do, a spread of 0.15 eV. By axis, it is first reached at 1.98 eV across c and 2.13 eV along c.", "Up to 9 eV, the mean ε₂, smoothed, has peaks of 7.6 at 4.5 eV and 8.5 at 5.8 eV.", "Light of 589 nm lies above the direct gap, so the index there is the real part of a complex one, which we haven't tested and which can change fast with the wavelength. The mean index rises by 0.1175 from 656 to 486 nm, for an Abbe number of 17.0, which doesn't count, since the crystal absorbs at or near those wavelengths.", "Sunlight (AM1.5G) offers 28.5 mA/cm² above the band gap of 1.52 eV, of which a film 500 nm thick on a mirror, with no reflection at its front, absorbs 14.4 by direct transitions. With only the radiative loss of a perfect absorber with that gap, a film's efficiency would be 16.0%. With so indirect a gap a real film also absorbs with a phonon's help, as silicon does, and could be far more efficient.", "Spin–orbit coupling, which is left out, narrows the least direct gap by 0.13 eV, and may move the onsets by as much.", "The remaining notes are on the crystal's structure and ground state.", "Another structure of this formula, one from the Materials Project in space group P2_1, lies 10 meV per atom below the crystal."]}, "run_times": {"this_property": ["HSE06 single point with band energies (5 atoms, 128 k-points, bands at 3 k-points): 26 s on 16 vCPUs (AMD EPYC).", "r²SCAN single point with independent-particle optics, 2 runs (5 atoms, 128 k-points): 10 s (1 k-point for the optics, 9 empty bands) and 9.0 min (23 empty bands) on 4 vCPUs (AMD EPYC).", "Together these used 44 vCPU-minutes."]}}